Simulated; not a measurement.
{"formula": "Y2InO4Br", "space_group": "Cmcm", "property": "relaxed structure and formation energy", "method": {"name": "r²SCAN", "program": "dft", "known_error": "On oxides and halides in our tests, it missed measured formation enthalpies by 0.07 eV per atom and volumes by 1% on average. Its competing phases and elements may have used any of our builds. Put on one zero, their energies agreed within 0.13 meV per atom in nine of ten, but about one magnetic run in fifty ended in another state."}, "notes": ["A learned potential took the relaxation's first steps, and DFT finished it. No distortion of lower symmetry was looked for, except any that an order of spins or orbitals brings, so the crystal may be unstable against one.", "The hull is built from a list of measured and predicted phases of these elements, in the same method. Most of those were relaxed by a learned potential and then loosely by DFT, which in a few left the potential's cell as it was.", "In our tests the cohesive energies of 22 transition metals missed by 0.4 eV per atom on average, and a compound carries its elements' errors in proportion.", "A label such as O1 counts that element's sites, in the structure's order.", "Our list of phases has no other structure of this formula, so none was compared.", "The gap in r²SCAN is typically 20 to 30% too narrow, by our tests."], "values": {"formation_energy_eV_per_atom": -2.972, "energy_above_hull_meV_per_atom": 28, "cohesive_energy_eV_per_atom": 5.89, "band_gap_eV": 3.81, "gap_is_direct": false, "least_direct_gap_eV": 3.83, "density_g_per_cm3": 5.48, "volume_Å3_per_atom": 16.53, "magnetic_order": "none", "dimensions_of_bonding": 3, "is_polar": false, "nearest_neighbours_Å": {"In–O": 2.04, "Y–O": 2.23, "Y–Br": 3.09}, "neighbours": {"Y": "5 O (1 at 2.23, 3 at 2.26 and 1 at 2.30 Å) and 2 Br at 3.09 Å [1 more Br at 3.79 Å]", "In": "5 O (1 at 2.04, 2 at 2.15 and 2 at 2.20 Å)", "O1": "2 In at 2.15 Å and 2 Y at 2.26 Å", "O2": "1 In at 2.04 Å and 2 Y at 2.23 Å", "O3": "1 In at 2.20 Å and 3 Y (2 at 2.26 and 1 at 2.30 Å)", "Br": "4 Y at 3.09 Å"}, "shortest_distances_of_other_pairs_Å": {"Y–In": 3.45, "Y–Y": 3.46}, "lowest_mixture_of_other_formulas": [{"formula": "YOBr", "space_group": "P4/nmm", "share_of_atoms": 0.375, "formation_energy_eV_per_atom": -3.231, "structure_is_from": "the Materials Project"}, {"formula": "In2O3", "space_group": "Ia-3", "share_of_atoms": 0.312, "formation_energy_eV_per_atom": -1.851, "structure_is_from": "the Materials Project"}, {"formula": "Y2O3", "space_group": "Ia-3", "share_of_atoms": 0.312, "formation_energy_eV_per_atom": -3.871, "structure_is_from": "the Materials Project"}], "energy_above_that_mixture_meV_per_atom": 28}, "structure": {"cell": {"a": 4.032, "b": 11.274, "c": 11.635}, "sites": [["Y", "8f", 0, 0.3199, 0.1013], ["In", "4c", 0, 0.6252, 0.25], ["O", "4c", 0, 0.1914, 0.25], ["O", "4c", 0, 0.4439, 0.25], ["O", "8f", 0, 0.2701, 0.5906], ["Br", "4a", 0, 0, 0]], "relaxed_in": "r²SCAN", "before_relaxation": {"source": "a calculated one, made by putting other elements into a structure from the Materials Project or the Crystallography Open Database and relaxing it with the learned potential PET-OMat", "space_group": "Cmcm", "cell": {"a": 4.053, "b": 11.388, "c": 11.718}, "sites": [["Y", "8f", 0, 0.3202, 0.1012], ["In", "4c", 0, 0.625, 0.25], ["O", "4c", 0, 0.1928, 0.25], ["O", "4c", 0, 0.4436, 0.25], ["O", "8f", 0, 0.269, 0.5899], ["Br", "4a", 0, 0, 0]]}}, "notes_on_the_results": {"notes": ["Through its 5 O and 2 Br, Y shares edges with 6 Y and 2 In, and corners with 2 Y and 2 In. Through its 5 O, In shares edges with 4 Y, and corners with 4 Y and 2 In (In–O–In 139°).", "The formation energy is relative to hcp Y (ferromagnetic in r²SCAN, unlike the real metal; the moments lower that metal by about 40 meV per Y atom), tetragonal In, O₂ molecules and solid Br₂.", "No moments survive from a start with parallel spins.", "The band gap is indirect, from a point near k = (0.43, 0.08, 0) to Γ. The least direct gap lies at Γ. Here k is in the reciprocal axes of the conventional cell."]}, "run_times": {"relaxation_and_ground_state": ["The learned potential PET-MAD, first guess at the structure, which DFT may not use (16 atoms): 9 s on 4 vCPUs (AMD EPYC).", "r²SCAN single point, 2 runs (16 atoms): 19 s (40 k-points, spin-polarised) and 23 s (180 k-points) on 4 vCPUs (Intel Xeon).", "r²SCAN relaxation (16 atoms, 40 k-points, 5 steps): 29 s on 4 vCPUs (Intel Xeon).", "r²SCAN single point with band energies (16 atoms, 40 k-points, bands at 51 k-points): 7 s on 16 vCPUs (Intel Xeon).", "r²SCAN single point with band energies, 2 runs (16 atoms, 40 k-points): 11 s (bands at 11 k-points) and 21 s (bands at 25 k-points) on 4 vCPUs (Intel Xeon).", "Together these used 9.3 vCPU-minutes."]}}